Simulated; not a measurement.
{"material": "Al0.75Sc0.25N with Hf on 4.17% of the cation sites and C on 4.17% of the anion sites, stress-free", "wanted": "its permittivity, stiffness and piezoelectric constants", "series": ["Wurtzites with 2 Hf on cation sites and 2 C on anion sites, in a cell of 48 formula units, stress-free: the host changes", "Al0.75Sc0.25N with 2 X on cation sites and 2 C on anion sites, in a cell of 48 formula units, stress-free: the element X changes", "Al0.75Sc0.25N with n Hf on cation sites and n C on anion sites, in a cell of 48 formula units, stress-free: the number n changes"], "method": "Plane-wave PAW DFT in our DFT code, at 0 K, in a neutral periodic cell of 48 formula units, Al34Sc12Hf2C2N46, with a smooth cutoff centred at 570 eV (510 in HSE06). Structures were searched with the learned potential PET-MAD, and relaxed on the forces of r²SCAN+rVV10. The cations are in one fixed quasi-random arrangement. Vacancies and guest anions are on the lowest sites that a search of the stress-free phase found. The cell's a and c are relaxed, and it keeps its hexagonal shape. Values in r²SCAN, PBEsol, LDA and HSE06 are each relaxed again in that functional, on its own lattice. Gaps are between the last filled and the first empty level on four k-points that include Γ, after a search for lower electronic states. Optical permittivities and Born charges are by perturbation theory, on k-points that our DFT code refines. The ions' harmonic response, the stiffness and the Berry phases are by finite differences on the k-point (¼, ¼, ¼), and in HSE06 on those four points.", "definitions": "Permittivities are relative and at fixed strain, stiffnesses are at fixed field, and piezoelectric constants are the proper ones. All are those of one domain, with no part from moving walls, hopping defects or a change of phase. Axis 3 is c, from a cation to the anion that it bonds along c, and the tensors are averaged about it. d33f = e33/C33 and e31f = e31 − e33·C13/C33 are a clamped film's, kt² = e33²/(e33² + ε₀·ε33·C33), and the sound speed is the longitudinal one at open circuit. The effective polar frequency is that at which one vibration with all the Born charges' strength would give the ions' part of the permittivity. The shifts are means along axis 3, for a field or a strain along it, and linearity is tested only there. Coordinations are Hoppe's effective ones.", "known_errors": ["Mean errors of r²SCAN+rVV10 against measurements at room temperature, with marks that were set beforehand: undoped wurtzites' stiffness, 5% on 15 values (mark 10%); undoped wurtzites' piezoelectric constants, 17% on 6 values (mark 20%); undoped wurtzites' static permittivity, 8% on 5 values (mark 15%); AlScN's stiffness, 5% on 14 values (mark 10%) and 8% on 6 changes with doping (mark 50%); AlScN's piezoelectric constants e, 10% on 11 values (mark 20%) and 22% on 2 changes with doping (mark 50%); AlScN's piezoelectric constants d, 13% on 7 values (mark 30%); d33 in wurtzite alloys other than AlScN, 57% on 4 values (mark 30%), which misses; their gain in d33, 37% on 6 changes with doping (mark 50%); AlN alloys' coupling, 36% on 7 values (mark 30%) and 65% on 2 changes with doping (mark 50%), which misses; AlN alloys' sound speed, 6% on 5 values (mark 7%) and 20% on 3 changes with doping (mark 50%); AlN alloys' static permittivity, 19% on 8 values (mark 20%); wurtzites' optical permittivity, 12% on 11 values (mark 10%) and 37% on 5 changes with doping (mark 50%), which misses.", "For AlN and its alloys alone, the sizes were off by these amounts: static permittivity −35 to +15% (9 values); constants e −13 to +24% (14 values); constants d −22 to +28% (9 values); coupling −4 to +94% (7 values); stiffness −16 to +14% (19 values); optical permittivity −6 to −3% (3 values).", "Most alloys' measured values are films' or resonators', and laboratories differ by up to about half, so that error may not all be the method's. Strained films, GaN's piezoelectric constants and hosts other than AlN, GaN and ZnO weren't checked against measurements.", "Against denser k-meshes, in three alloys, the semilocal permittivities, stiffnesses and e33 moved by 0.2% at most, and the shears' e by under 2%.", "In 8 polar cells VASP, along our DFT code's patterns of shifts, differed on average by 12.6% in the ions' part of ε33, 1.2% in e33 and 0.3% in C33.", "In 12 nitride alloys, the standard deviation between two or three quasi-random arrangements was 0 to 8% in e33, 1 to 12% in d33f and 0 to 5% in ε33."], "phases": {"wurtzite": {"static_permittivity_33": {"r²SCAN+rVV10": 13.63, "r²SCAN": 13.64, "PBEsol": 14.68, "LDA": 14.45, "HSE06": 13.57}, "static_permittivity_11": {"r²SCAN+rVV10": 9.35, "r²SCAN": 9.39, "PBEsol": 9.92, "LDA": 9.73, "HSE06": 9.18}, "optical_permittivity_33": {"r²SCAN+rVV10": 5.35, "r²SCAN": 5.33, "PBEsol": 5.88, "LDA": 5.81, "HSE06": 5.1}, "optical_permittivity_11": {"r²SCAN+rVV10": 5.0, "r²SCAN": 4.98, "PBEsol": 5.44, "LDA": 5.39, "HSE06": 4.79}, "e33_C_per_m2": {"r²SCAN+rVV10": 2.53, "r²SCAN": 2.43, "PBEsol": 2.7, "LDA": 2.84, "HSE06": 2.55}, "e31_C_per_m2": {"r²SCAN+rVV10": -0.77, "r²SCAN": -0.73, "PBEsol": -0.8, "LDA": -0.84, "HSE06": -0.76}, "e15_C_per_m2": {"r²SCAN+rVV10": -0.23, "r²SCAN": -0.22, "PBEsol": -0.24, "LDA": -0.25, "HSE06": -0.22}, "d33_pm_per_V": {"r²SCAN+rVV10": 19.0, "r²SCAN": 17.7, "PBEsol": 24.7, "LDA": 26.0, "HSE06": 19.5}, "d31_pm_per_V": {"r²SCAN+rVV10": -6.8, "r²SCAN": -6.3, "PBEsol": -8.7, "LDA": -9.2, "HSE06": -6.9}, "d15_pm_per_V": {"r²SCAN+rVV10": -2.2, "r²SCAN": -2.0, "PBEsol": -2.4, "LDA": -2.4, "HSE06": -2.1}, "d33f_pm_per_V": {"r²SCAN+rVV10": 11.16, "r²SCAN": 10.64, "PBEsol": 13.46, "LDA": 13.79, "HSE06": 11.43}, "e31f_C_per_m2": {"r²SCAN+rVV10": -2.22, "r²SCAN": -2.09, "PBEsol": -2.53, "LDA": -2.73, "HSE06": -2.24}, "thickness_coupling_kt2_percent": {"r²SCAN+rVV10": 18.9, "r²SCAN": 17.7, "PBEsol": 21.8, "LDA": 23.4, "HSE06": 19.5}, "C33_GPa": {"r²SCAN+rVV10": 226, "r²SCAN": 229, "PBEsol": 200, "LDA": 206, "HSE06": 223}, "C11_GPa": {"r²SCAN+rVV10": 323, "r²SCAN": 322, "PBEsol": 305, "LDA": 319, "HSE06": 325}, "C12_GPa": {"r²SCAN+rVV10": 154, "r²SCAN": 150, "PBEsol": 151, "LDA": 161, "HSE06": 152}, "C13_GPa": {"r²SCAN+rVV10": 130, "r²SCAN": 127, "PBEsol": 129, "LDA": 137, "HSE06": 130}, "C44_GPa": {"r²SCAN+rVV10": 107, "r²SCAN": 107, "PBEsol": 100, "LDA": 105, "HSE06": 109}, "sound_speed_along_c_km_per_s": {"r²SCAN+rVV10": 8.62, "r²SCAN": 8.62, "PBEsol": 8.27, "LDA": 8.35, "HSE06": 8.59}, "gap_eV": {"r²SCAN+rVV10": 3.08, "r²SCAN": 3.11, "PBEsol": 2.68, "LDA": 2.62, "HSE06": 3.89}, "lattice_constants_A": {"r²SCAN+rVV10": [3.256, 4.98], "r²SCAN": [3.258, 4.996], "PBEsol": [3.263, 4.963], "LDA": [3.239, 4.912], "HSE06": [3.258, 4.976]}, "what_explains_them_in_r²SCAN+rVV10": {"c_over_a": 1.529, "mean_u": 0.3958, "least_and_most_buckling_of_a_column_A": [0.3, 0.62], "volume_per_cation_site_A3": 22.85, "density_g_per_cm3": 3.757, "by_element": {"Al": {"coordination": 4.0, "bond_A": 1.909, "bader_charge_e": 2.49, "born_charge_11_33_e": [2.62, 2.74], "shift_against_N_pm_per_MV_per_cm": 0.27, "shift_against_N_pm_per_percent_of_strain": 1.08}, "Sc": {"coordination": 4.0, "bond_A": 2.082, "bader_charge_e": 1.89, "born_charge_11_33_e": [3.05, 3.35], "shift_against_N_pm_per_MV_per_cm": 0.51, "shift_against_N_pm_per_percent_of_strain": 2.34}, "Hf": {"coordination": 4.0, "bond_A": 2.062, "bader_charge_e": 2.24, "born_charge_11_33_e": [3.13, 3.91], "shift_against_N_pm_per_MV_per_cm": 0.21, "shift_against_N_pm_per_percent_of_strain": 1.21}, "N": {"coordination": 3.8, "bond_A": 1.94, "bader_charge_e": -2.31, "born_charge_11_33_e": [-2.76, -2.9]}, "C": {"coordination": 3.9, "bond_A": 1.995, "bader_charge_e": -2.75, "born_charge_11_33_e": [-2.41, -3.86], "shift_against_N_pm_per_MV_per_cm": -0.16, "shift_against_N_pm_per_percent_of_strain": -0.6}}, "largest_shear_stress_that_the_held_shape_leaves_GPa": 0.3, "vacancies'_and_guest_anions'_sites": [{"what": "C", "bonded_sites": ["Al", "Al", "Al", "Hf"], "nearest_dopant_A": 1.9}, {"what": "C", "bonded_sites": ["Al", "Al", "Al", "Hf"], "nearest_dopant_A": 1.9}], "effective_polar_frequency_11_33_per_cm": [623, 484], "ions'_part_of_the_permittivity_33": {"linear": 8.28, "between fields of ±1 MV/cm": 8.26}, "with_the_ions_clamped": {"e33_C_per_m2": -0.5, "C33_GPa": 373}, "ions'_part_of_e33_C_per_m2": {"linear": 3.03, "between strains of ±0.5%": 3.03}}}}, "changes": {"from": "AlN with Sc on 25% of the cation sites, stress-free", "the wurtzite phase's static permittivity along c": {"r²SCAN+rVV10": 1.66, "r²SCAN": 1.66, "PBEsol": 1.88, "LDA": 1.87, "HSE06": 1.71, "methods_agree_on_the_sign": "yes"}, "the wurtzite phase's e33, in C/m²": {"r²SCAN+rVV10": 0.28, "r²SCAN": 0.26, "PBEsol": 0.34, "LDA": 0.35, "HSE06": 0.28, "methods_agree_on_the_sign": "yes"}, "the wurtzite phase's d33 with its plane clamped, in pm/V": {"r²SCAN+rVV10": 2.1, "r²SCAN": 1.98, "PBEsol": 2.91, "LDA": 2.95, "HSE06": 2.23, "methods_agree_on_the_sign": "yes"}, "the wurtzite phase's thickness coupling kt², in %": {"r²SCAN+rVV10": 2.8, "r²SCAN": 2.7, "PBEsol": 3.8, "LDA": 3.9, "HSE06": 2.9, "methods_agree_on_the_sign": "yes"}, "the wurtzite phase's C33, in GPa": {"r²SCAN+rVV10": -22, "r²SCAN": -22, "PBEsol": -24, "LDA": -24, "HSE06": -23, "methods_agree_on_the_sign": "yes"}}, "r²SCAN+rVV10_structure_of_the_wurtzite_phase": {"cell_A": [[9.767, 0.0, 0.0], [0.0, 11.278, 0.0], [0.0, 0.0, 9.959]], "fractional_positions": {"Al": "0.9993 0.0030 0.0028; 0.1612 0.2509 0.0026; 0.0000 0.1614 0.2532; 0.1634 0.4063 0.2511; 0.9944 0.0000 0.5032; 0.1530 0.2511 0.5034; 0.9965 0.1624 0.7541; 0.1616 0.4145 0.7557; 0.0025 0.4974 0.9970; 0.1604 0.9241 0.2584; 0.9963 0.4958 0.5016; 0.1604 0.7558 0.5111; 0.9938 0.6680 0.7447; 0.1613 0.9231 0.7495; 0.3313 0.1742 0.2635; 0.5014 0.4100 0.2598; 0.5098 0.2494 0.5017; 0.3323 0.4957 0.0096; 0.5011 0.7496 0.9980; 0.5064 0.9223 0.2591; 0.5104 0.7531 0.5070; 0.5030 0.9142 0.7480; 0.8360 0.2410 0.0043; 0.6671 0.1602 0.2591; 0.6732 0.9976 0.5060; 0.8336 0.2435 0.4990; 0.6738 0.1580 0.7491; 0.6612 0.5047 0.0029; 0.8358 0.7506 0.9940; 0.8348 0.9238 0.2560; 0.6737 0.5038 0.4993; 0.8322 0.7523 0.5066; 0.6729 0.6753 0.7558; 0.8401 0.9160 0.7501", "Sc": "0.1621 0.7542 0.9792; 0.3316 0.0033 0.0060; 0.5057 0.2542 0.0001; 0.3344 0.9972 0.4853; 0.3289 0.1677 0.7356; 0.5008 0.4193 0.7410; 0.3351 0.6734 0.2452; 0.3246 0.4966 0.4841; 0.3361 0.6666 0.7400; 0.6723 0.9920 0.9942; 0.8320 0.4091 0.2314; 0.6652 0.6740 0.2439", "Hf": "0.0028 0.6713 0.2473; 0.8344 0.4121 0.7495", "N": "0.9999 0.0015 0.1955; 0.1637 0.2445 0.1960; 0.9975 0.1618 0.4437; 0.1452 0.4057 0.4384; 0.9990 0.0025 0.6930; 0.1439 0.2562 0.6933; 0.0000 0.1653 0.9461; 0.1683 0.4159 0.9479; 0.0164 0.4977 0.1875; 0.1672 0.7694 0.1903; 0.1491 0.9143 0.4470; 0.0076 0.5036 0.6975; 0.1538 0.7591 0.7097; 0.9866 0.6577 0.9405; 0.1565 0.9314 0.9379; 0.3335 0.0064 0.2279; 0.5019 0.2457 0.2128; 0.3305 0.1848 0.4588; 0.5160 0.4128 0.4528; 0.3338 0.9867 0.6967; 0.5185 0.2421 0.6932; 0.3237 0.1769 0.9448; 0.4970 0.4302 0.9487; 0.3321 0.4841 0.2097; 0.4987 0.7700 0.1868; 0.3356 0.6849 0.4634; 0.5197 0.9114 0.4473; 0.3167 0.4903 0.6895; 0.5170 0.7551 0.6956; 0.3431 0.6577 0.9583; 0.4959 0.9058 0.9362; 0.6677 0.0006 0.2045; 0.8323 0.2286 0.1965; 0.6690 0.1611 0.4495; 0.8317 0.4106 0.4578; 0.6713 0.9952 0.7001; 0.8343 0.2344 0.6901; 0.6791 0.1649 0.9374; 0.6495 0.4978 0.1945; 0.8371 0.7671 0.1850; 0.6685 0.6678 0.4516; 0.8336 0.9175 0.4479; 0.6738 0.5172 0.6917; 0.8331 0.7543 0.6988; 0.6680 0.6708 0.9509; 0.8518 0.9098 0.9389", "C": "0.9992 0.6648 0.4557; 0.8299 0.4121 0.9624"}}, "run_times": ["one phase's search with PET-MAD, and its r²SCAN+rVV10 relaxations in our DFT code, 2 runs (96 atoms): 518 to 1,492 s each on 8 vCPUs (AMD EPYC, Intel Xeon).", "r²SCAN+rVV10 relaxations and responses to fields and strains, for 1 phase, in our DFT code (96 atoms): 700 s on 16 vCPUs (AMD EPYC).", "the phases relaxed again in r²SCAN, in our DFT code, with steps from PET-MAD (96 atoms): 46 s on 8 vCPUs (AMD EPYC).", "r²SCAN relaxations and responses to fields and strains, for 1 phase, in our DFT code (96 atoms): 908 s on 16 vCPUs (Intel Xeon).", "the phases relaxed again in PBEsol, in our DFT code, with steps from PET-MAD (96 atoms): 38 s on 8 vCPUs (AMD EPYC).", "PBEsol relaxations and responses to fields and strains, for 1 phase, in our DFT code (96 atoms): 490 s on 16 vCPUs (Intel Xeon).", "the phases relaxed again in LDA, in our DFT code, with steps from PET-MAD (96 atoms): 54 s on 8 vCPUs (Intel Xeon).", "LDA relaxations and responses to fields and strains, for 1 phase, in our DFT code (96 atoms): 257 s on 16 vCPUs (AMD EPYC).", "HSE06 relaxations and responses to fields and strains, for 1 phase, in our DFT code (96 atoms): 4,370 s on 16 vCPUs (AMD EPYC)."]}